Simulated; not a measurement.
{"formula": "BiVO4", "space_group": "I4_1/a", "property": "point defect", "of": {"defect": "interstitial Bi"}, "method": {"name": "r²SCAN supercell at one k-point, searched from several starting structures in PBEsol, corrected for its size, and set against HSE06's band edges", "program": "VASP 6.6.1, with our DFT code for the band edges and the permittivity, and pydefect 0.10.1 for the correction", "known_error": "This sort of defect wasn't checked systematically, but donors' levels deeper than 0.1 eV were 0.4 eV from measured ones on average, and anion vacancies' 0.6 eV; formation energies were 0.5 eV off for Schottky and Frenkel pairs, nearly all in halides, and a like calculation of neutral oxygen vacancies was 0.8 eV off."}, "notes": ["Charges from +3 to +1 were calculated, in a supercell of 60 atoms whose images lie 10.0 Å apart. There, at one mean-value k-point, away from Γ, VASP relaxed twelve defect structures with PBEsol, and then, with r²SCAN, the best at each charge that the defect held. A relaxation stops, often at its first step in the second functional, once it is predicted to gain under 4 meV more in the first or 8 meV in the second, and that gain is counted. One that runs out of steps may have up to 50 meV left. The size correction (after Kumagai and Oba) uses a static permittivity of 67 to 90 by axis.", "The remaining notes are on the crystal's structure and ground state.", "With spin–orbit coupling a gap in r²SCAN is usually too narrow, so it needn't be nearer the real one than the gap without."], "caution": "Some of these results are doubtful; see the notes after them.", "values": {"host_band_gap_eV": 3.29, "stable_charges": null, "transition_levels": [{"charges": "+3/+2", "above_valence_band_eV": 2.56, "below_conduction_band_eV": 0.72, "kind": "electron localised at the defect"}, {"charges": "+2/+1", "above_valence_band_eV": null, "below_conduction_band_eV": null}, {"charges": "+1/0", "above_valence_band_eV": null, "below_conduction_band_eV": null}], "formation_energy_with_fermi_level_at_valence_band_top_eV": {"+3": -2.87, "+2": -0.31, "+1": 2.41, "0": null}, "formation_energy_with_fermi_level_in_mid_gap_eV": 2.06, "growth_for_these_energies": {"favours_the_defect": "most", "chemical_potentials_from_elements_at_0_K_eV": {"Bi": 0.0}, "in_equilibrium_with": ["elemental Bi"]}, "opposite_growth": {"chemical_potentials_from_elements_at_0_K_eV": {"Bi": -2.38}, "in_equilibrium_with": ["O₂ gas at 1000 K and 1 bar", "solid V₂O₅ from our own calculations"], "adds_to_formation_energy_eV": 2.39}, "unpaired_electrons": {"+3": 0, "+2": 1, "+1": 0}, "capture_of_a_carrier": {"charge_before": 2, "captures": "hole", "zero_phonon_line_eV": 2.56, "relaxation_energy_eV": 0.81, "mean_phonon_energy_meV": 74, "huang_rhys_factor": 10.9, "classical_barrier_to_nonradiative_capture_eV": 0.95, "emission_peak_if_radiative_eV": 1.76, "emission_width_at_300_K_eV": 0.61}}, "structure": {"origin_choice": 2, "cell": {"a": 5.121, "c": 11.621}, "sites": [["Bi", "4a", 0, 0.25, 0.125], ["V", "4b", 0, 0.25, 0.625], ["O", "16f", 0.1391, 0.0011, 0.7037]], "relaxed_in": "r²SCAN", "starting_structure": "a measured one from the Crystallography Open Database"}, "ground_state": {"method": "r²SCAN", "program": "our DFT code", "energy_above_hull_meV_per_atom": 0, "magnetic_order": "none"}, "notes_on_the_results": {"notes": ["Aligned by the mean electrostatic potential, HSE06's valence-band top lies 0.46 eV below r²SCAN's, and its conduction-band bottom 0.42 eV above r²SCAN's, whose gap is 2.41 eV with the supercell's settings. These values leave out spin–orbit coupling, which narrows the ground state's gap by 0.14 eV. Unless it is said below, a deep level stays put while those edges move, so its depth changes by that edge's shift.", "At the level (+3/+2) the electron is localised on a single V (one with 5 O neighbours). Its energy is taken from the orbital that it fills, in the distorted cell with that orbital empty, since r²SCAN would spread it out, and moves with the conduction-band bottom from r²SCAN to HSE06. The level (+2/+1) isn't settled, since if the localised electron comes out too deep, it comes out too near the conduction band. The crossing (+3/+1) doesn't depend on that, and lies 2.64 eV above the valence-band top. The level (+1/0) isn't settled: at a charge of 0, its electron might trap itself in so polar a crystal, and no distortion that would trap it was calculated. It isn't known whether the defect can turn negative.", "At a charge of +3, it has 5 O at 2.08 to 2.36 Å, and one V atom has moved 1.4 Å away from it. At a charge of +1, it has 5 O at 2.18 to 2.49 Å, and one Bi atom has moved 1.5 Å away from it. At a charge of +2 the defect has the localised electron. 72% of its orbital is on one V. The V's 5 bonds to O, of 1.70 to 2.03 Å, change by between −0.03 and +0.10 Å.", "At a charge of +2 the defect can capture a hole from the valence-band top, which frees 2.56 eV. The atoms then move, by 2.3 amu^½ Å in mass-weighted distance, and give 0.81 eV to phonons, so the emission peaks at 1.76 eV. Of that relaxation, 0.48 eV is the correction for the cell's size, mostly for the ions' polarisation beyond it. The motion and its forces are only those within the cell. By the forces that set off that motion, the phonons' mean energy is 74 meV, and so the Huang–Rhys factor is 11. That makes the band 0.58 eV wide at half its height in the cold, and 0.61 eV at 300 K. The two states' parabolas cross 0.95 eV up, which is the classical barrier to capture without light. Any error in HSE06's gap passes into these energies. Stiff modes rule the phonons' mean energy, so the Huang–Rhys factor is a lower bound. In our tests in GaN, this method's emission peaks were 0.15 to 0.9 eV too low.", "The search stops at a charge of +3, though the defect has more electrons to lose. So a level may be missing, and the formation energy too high where the Fermi level is low.", "These further numbers aren't settled. With a calculated band mass of 1.1 free-electron masses, a hydrogen-like model would bind the electron at a charge of 0 by under 0.01 eV.", "A separate search, for the crystal's doping limits, found this defect lower, with a formation energy at the valence-band top of −3.81 eV at a charge of +5. So which charges are stable isn't settled, nor is any level or energy that this undercuts. By this method an electron also traps itself in the perfect crystal, by 0.42 eV, so no more than the rest of its depth binds it to the defect.", "These numbers aren't settled, and are only for information. The charges that came out stable are +3, +2, +1 and 0. With the Fermi level at the valence-band top, the formation energy came out at 5.69 eV or less at a charge of 0. A bound isn't a run's energy, but that of the next charge with a weakly bound carrier added. Counted from the valence-band top, the runs put the level (+2/+1) at 2.71 eV.", "O₂ is taken as no richer than at 1000 K and 1 bar, and all else is at 0 K. With the Fermi level less than 0.96 eV above the valence-band top its energy is below zero, so it would form until it had pushed the Fermi level back.", "The charge +2 is stable by only 0.08 eV, which is within this method's error, so it may not be stable at all. Only its likeliest places were calculated, so a lower one may have been missed. Only the nearest neighbours are listed, so longer bonds may be left out. In such a compound of Bi and V, HSE06's gap may be too wide as well as too narrow, and the levels' depths err with it. The edges' error also passes into the formation energies of charged states, and of those with a shallow or localised carrier.", "The remaining notes are on the crystal's structure and ground state.", "The crystal's relaxation began in space group C2/c with 12 atoms in the primitive cell, and ended within 0.03 Å of the higher symmetry of space group I4_1/a.", "Without spin–orbit coupling, a wide gap in r²SCAN of an oxide of Bi is typically within about 10% of the measured edge of absorption."]}, "run_times": {"this_property": ["Our DFT code, r²SCAN single point (12 atoms, 75 k-points): 6 s on 4 vCPUs (AMD EPYC).", "Our DFT code, HSE06 single point with band energies (12 atoms, 75 k-points, bands at 5 k-points): 73 s on 16 vCPUs (AMD EPYC).", "Our DFT code, r²SCAN single point with band energies (12 atoms, 128 k-points, bands at 4 k-points): 7 s on 4 vCPUs (AMD EPYC).", "Our DFT code, r²SCAN DFPT Γ-point phonons, permittivity and Born charges with their ground state (12 atoms, 128 k-points, further k-points of its own for the field's response): 29 s on 16 vCPUs (AMD EPYC).", "Our DFT code, r²SCAN DFPT Γ-point phonons with their ground state (12 atoms, 432 k-points): 52 s on 16 vCPUs (Intel Xeon).", "pydefect, finite-size charge corrections, 23 runs: 2 to 3 s each on 4 vCPUs, summing to 49 s.", "Its runs, timed or not, include those on the perfect crystal, and any on an element, but not those behind its hull of competing phases."]}}